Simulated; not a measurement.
{"material": "amorphous SiO₂/largely crystalline HfO₂ with an oxide layer of 75% P and 25% Ge", "family": "dipole layers between amorphous silica and largely crystalline hafnia", "design": {"dopant": "P", "codopant": "Ge", "share": 25}, "added_cations_1e14_per_cm2": {"Ge": 1.81, "P": 5.44}, "method": "Learned potentials made this structure. NEP89 quenched the two films, and PET-MAD relaxed them, and then, with every mass set to 25 u, melted the middle of the stack at 5000 K, held it at 3200 K for 4.5 ps, cooled it to 1400 K in 9 ps and then to 100 K, and relaxed it. r²SCAN at 500 eV (PAW, Γ point, dipole correction) then relaxed it for up to 12 steps, towards 0.12 eV/Å. Atoms tagged 0 stayed where the potentials put them, and those tagged 2 moved as one body. The undoped stacks' and crystalline oxides' values were calculated beforehand in the DFT code, with the same PAW files. A threshold shift is the vacuum step of a blank, which is the same stack with a layer of HfO₂, less this stack's. In trials with P alone, no chain of bonds joined the silica to the hafnia in 3 of 16 cells. The shift of such a cell is that of two separate faces with the oxide between them, and not of a bonded gate stack.", "check_against_measurements": "This method missed its check: for six elements, differences between mean shifts were 0.32 V off, where 0.25 was allowed and predicting no change gives 0.44. That supports a large change's direction, and not its size. The other quantities are unchecked. No measured shift was compared for Ge. No measured shift was compared for P.", "limits": "There is no silicon channel, gate metal or fixed charge, and the layer was put at the interface by hand. The potentials have no explicit long-range electrostatics. PET-MAD's energies favour large dipoles more than r²SCAN's do, so it probably exaggerates differences between layers. The slab's free faces can set its gap. The melt's height is fixed by an assumed volume for each oxide, which the added thickness mostly repeats.", "note": "This is one small glass. Its step scatters from glass to glass by 0.6 to 1.2 V, depending on the layer, so only the mean of many is a prediction. A state's shares are as the DFT code divides it among the atoms, and another division would give other shares.", "zero_of_the_shifts": "The blank only adds HfO₂ to HfO₂, which should shift nothing, yet its vacuum step lies 0.26 ± 0.05 V from that of the stack with no layer, for an unknown cause. So the zero of these shifts is unsure by about that much, and those from the blank were mostly more negative than the measured ones. This layer's mean shift is negative from the blank and positive from the stack with no layer, so the calculation doesn't show which way it moves a threshold.", "threshold_shift_of_all_cells_V": {"mean": -0.185, "standard_error": 0.107, "cells": 119, "mean_from_the_stack_with_no_layer": 0.08}, "r2SCAN": {"vacuum_step_hafnia_less_silica_eV": 1.078, "slab_gap_eV": 2.912, "highest_filled_state_shares": {"O": 0.96, "Si": 0.0, "Hf": 0.04, "P": 0.0, "Ge": 0.0}, "lowest_empty_state_shares": {"O": 0.69, "Si": 0.29, "Hf": 0.01, "P": 0.01, "Ge": 0.0}, "threshold_shift_V": -2.18, "largest_force_left_eV_per_angstrom": 0.081, "dopants": {"Ge": {"effective_coordination_number": 4.45, "oxygen_bond_angstrom": 1.793, "share_of_its_oxygens_on_Si": 0.12, "share_of_its_oxygens_on_Hf": 0.62}, "P": {"effective_coordination_number": 3.92, "oxygen_bond_angstrom": 1.537, "share_of_its_oxygens_on_Si": 0.17, "share_of_its_oxygens_on_Hf": 0.74}}, "Si_O_Si_bridges": 45, "oxygens_on_one_Si": 6, "O_O_bonds": 0}, "structure_from_the_learned_potentials": {"cell_angstrom": [10.5, 10.5, 30.0], "elements": "O Si O Si O O Si Si O Si O Si O O O O Si O O O O Si Si O O O Si O O O O O Si O O O O Si O O O O Si O O Si Si Si O O O Si O O Si O O O O O O Si Si O O O O O Si Si Si Si O O O O O Hf O Hf O Hf O O O O Hf O O O Hf O O O Hf Hf O O O O O Hf O O O Hf O O O O O Hf Hf Hf Hf Hf Hf O O Hf O O O O Hf Hf O Hf O O Hf O Hf O O O O Hf Hf Hf O O O O O O P O P O O Ge O O O O P P Ge O P O O O O O P O O O O", "tags": "110001111000001110101000011001101010100010010100000011001001111111111100121211121111221212211211111221221222122112122122212212122222111122121211111111111111111111111111111", "positions_angstrom": [[0.631, 10.164, 12.044], [7.899, 3.029, 11.186], [5.775, 4.204, 5.608], [0.482, 7.724, 6.251], [7.397, 4.171, 7.617], [2.829, 3.581, 9.975], [6.478, 9.571, 11.758], [0.892, 8.578, 12.09], [8.015, 1.67, 12.115], [7.151, 4.893, 6.171], [1.87, 5.605, 8.486], [2.647, 4.184, 8.496], [4.549, 8.046, 6.509], [10.038, 4.964, 7.482], [7.269, 2.671, 9.735], [5.812, 5.853, 10.804], [4.802, 6.719, 9.89], [0.224, 9.252, 5.706], [8.02, 7.701, 9.775], [6.677, 8.81, 7.622], [10.089, 1.432, 17.413], [1.114, 0.074, 6.159], [10.056, 5.0, 5.851], [2.691, 8.866, 8.412], [0.391, 0.531, 7.527], [9.98, 7.926, 11.726], [2.887, 4.672, 11.176], [0.072, 7.45, 7.826], [1.223, 1.496, 5.378], [10.056, 6.006, 9.944], [9.35, 3.186, 19.124], [8.544, 4.627, 5.347], [2.913, 9.053, 9.977], [0.797, 4.043, 5.371], [1.41, 4.686, 11.869], [3.434, 2.932, 5.662], [6.867, 9.916, 10.217], [5.918, 7.465, 7.14], [4.088, 4.281, 7.761], [10.306, 6.548, 5.369], [7.858, 7.25, 14.398], [8.363, 1.619, 7.712], [0.286, 5.98, 8.507], [10.48, 3.288, 13.685], [2.669, 10.062, 6.212], [7.154, 6.855, 13.026], [9.507, 0.617, 8.335], [7.537, 9.067, 8.967], [5.611, 6.534, 8.432], [2.092, 7.518, 6.199], [8.942, 9.605, 8.439], [4.738, 3.371, 6.565], [9.404, 3.626, 11.263], [10.153, 0.914, 9.839], [7.131, 2.637, 8.102], [1.788, 3.089, 7.624], [8.214, 6.212, 11.961], [5.706, 2.26, 7.335], [6.842, 6.506, 6.203], [5.991, 5.777, 13.38], [4.434, 8.337, 10.151], [0.325, 3.446, 12.126], [5.6, 4.887, 12.094], [3.397, 6.018, 10.373], [4.086, 4.333, 12.217], [1.953, 8.175, 10.941], [6.384, 8.056, 12.213], [2.393, 0.108, 10.24], [0.956, 0.722, 10.838], [9.058, 6.964, 10.794], [1.808, 2.898, 5.987], [3.081, 8.616, 6.846], [1.915, 2.404, 15.808], [1.983, 9.158, 24.649], [6.471, 3.577, 19.155], [5.483, 9.156, 24.645], [1.981, 5.655, 20.978], [0.269, 6.805, 20.54], [2.01, 8.048, 20.089], [3.734, 2.759, 24.212], [5.348, 0.214, 20.862], [6.087, 2.214, 17.516], [5.124, 10.48, 12.065], [4.527, 3.477, 16.971], [3.736, 4.228, 22.821], [7.236, 4.227, 22.83], [2.501, 0.455, 15.21], [1.992, 6.715, 24.594], [0.646, 0.494, 14.74], [0.233, 4.231, 22.833], [7.233, 2.754, 24.216], [1.624, 8.095, 13.503], [9.364, 8.5, 20.476], [8.983, 6.714, 24.601], [3.6, 6.839, 20.428], [8.359, 4.511, 17.967], [7.416, 8.69, 18.916], [8.599, 6.268, 16.908], [2.253, 4.684, 17.245], [1.987, 3.907, 24.641], [7.237, 1.502, 22.63], [10.352, 2.198, 15.372], [3.742, 6.756, 22.635], [0.226, 1.505, 22.635], [2.684, 0.488, 17.231], [5.486, 5.345, 23.118], [0.231, 9.477, 22.836], [7.236, 6.755, 22.639], [5.825, 6.295, 16.379], [3.732, 9.476, 22.829], [8.981, 3.906, 24.649], [2.801, 2.568, 17.594], [0.525, 5.609, 16.953], [3.735, 8.007, 24.222], [4.0, 5.776, 16.876], [0.233, 8.01, 24.229], [8.983, 5.346, 23.125], [3.231, 7.314, 17.943], [5.485, 1.462, 24.581], [7.234, 8.007, 24.226], [3.732, 1.501, 22.63], [0.362, 9.077, 18.098], [7.236, 9.474, 22.831], [5.485, 6.712, 24.595], [2.322, 9.145, 18.272], [0.232, 2.758, 24.219], [7.087, 8.839, 16.359], [5.484, 0.09, 23.112], [0.236, 6.757, 22.644], [8.981, 9.158, 24.653], [1.982, 0.094, 23.118], [5.481, 3.904, 24.642], [7.443, 7.421, 20.581], [4.45, 1.676, 18.948], [4.537, 5.36, 18.924], [8.944, 5.964, 21.001], [1.982, 1.466, 24.586], [8.982, 0.094, 23.119], [9.209, 9.781, 18.92], [1.986, 5.347, 23.119], [10.434, 5.922, 18.755], [8.98, 1.463, 24.592], [2.934, 10.42, 19.894], [5.432, 7.613, 20.616], [7.02, 5.854, 19.188], [0.608, 7.024, 15.497], [7.605, 1.024, 13.451], [2.232, 8.907, 15.812], [1.904, 7.65, 14.986], [5.652, 0.57, 16.588], [7.453, 3.378, 16.72], [6.419, 9.804, 17.684], [5.459, 4.999, 21.045], [4.818, 9.662, 18.62], [6.098, 1.374, 13.842], [8.476, 1.362, 14.597], [4.741, 0.546, 13.491], [10.319, 2.041, 18.826], [7.329, 7.134, 16.076], [4.372, 9.924, 14.423], [4.412, 0.285, 19.704], [7.515, 0.603, 18.305], [10.017, 4.013, 16.57], [7.541, 10.05, 12.976], [3.037, 6.629, 15.141], [1.115, 2.148, 11.552], [5.854, 4.892, 19.613], [6.709, 3.74, 11.989], [10.039, 0.893, 19.826], [3.583, 1.51, 13.556], [1.269, 2.542, 18.943]]}, "structure_after_r2SCAN": {"cell_angstrom": [10.5, 10.5, 30.0], "elements": "O Si O Si O O Si Si O Si O Si O O O O Si O O O O Si Si O O O Si O O O O O Si O O O O Si O O O O Si O O Si Si Si O O O Si O O Si O O O O O O Si Si O O O O O Si Si Si Si O O O O O Hf O Hf O Hf O O O O Hf O O O Hf O O O Hf Hf O O O O O Hf O O O Hf O O O O O Hf Hf Hf Hf Hf Hf O O Hf O O O O Hf Hf O Hf O O Hf O Hf O O O O Hf Hf Hf O O O O O O P O P O O Ge O O O O P P Ge O P O O O O O P O O O O", "tags": "110001111000001110101000011001101010100010010100000011001001111111111100121211121111221212211211111221221222122112122122212212122222111122121211111111111111111111111111111", "positions_angstrom": [[0.586, 10.255, 11.975], [7.892, 3.083, 11.15], [5.775, 4.204, 5.608], [0.482, 7.724, 6.251], [7.397, 4.171, 7.617], [2.859, 3.614, 9.977], [6.469, 9.642, 11.732], [0.845, 8.674, 12.011], [8.08, 1.747, 12.082], [7.151, 4.893, 6.171], [1.87, 5.605, 8.486], [2.647, 4.184, 8.496], [4.549, 8.046, 6.509], [10.038, 4.964, 7.482], [7.23, 2.676, 9.723], [5.8, 5.896, 10.796], [4.794, 6.76, 9.887], [0.224, 9.252, 5.706], [7.998, 7.686, 9.733], [6.677, 8.81, 7.622], [10.036, 1.715, 17.327], [1.114, 0.074, 6.159], [10.056, 5.0, 5.851], [2.691, 8.866, 8.412], [0.391, 0.531, 7.527], [9.934, 8.014, 11.658], [2.888, 4.728, 11.165], [0.072, 7.45, 7.826], [1.223, 1.496, 5.378], [10.055, 6.036, 9.934], [9.339, 3.523, 19.001], [8.544, 4.627, 5.347], [2.908, 9.107, 9.966], [0.797, 4.043, 5.371], [1.392, 4.761, 11.797], [3.434, 2.932, 5.662], [6.886, 9.95, 10.186], [5.918, 7.465, 7.14], [4.088, 4.281, 7.761], [10.306, 6.548, 5.369], [7.865, 7.442, 14.303], [8.363, 1.619, 7.712], [0.286, 5.98, 8.507], [10.356, 3.453, 13.566], [2.669, 10.062, 6.212], [7.155, 6.938, 12.987], [9.507, 0.617, 8.335], [7.537, 9.067, 8.967], [5.611, 6.534, 8.432], [2.092, 7.518, 6.199], [8.942, 9.605, 8.439], [4.738, 3.371, 6.565], [9.389, 3.696, 11.118], [10.149, 0.978, 9.805], [7.131, 2.637, 8.102], [1.788, 3.089, 7.624], [8.211, 6.25, 11.94], [5.706, 2.26, 7.335], [6.842, 6.506, 6.203], [6.012, 5.845, 13.361], [4.425, 8.381, 10.139], [0.279, 3.544, 12.037], [5.602, 4.942, 12.096], [3.385, 6.072, 10.355], [4.079, 4.411, 12.217], [1.889, 8.24, 10.859], [6.376, 8.117, 12.143], [2.398, 0.174, 10.21], [0.955, 0.806, 10.797], [9.045, 6.992, 10.771], [1.808, 2.898, 5.987], [3.081, 8.616, 6.846], [1.853, 2.694, 15.645], [1.951, 9.615, 24.432], [6.46, 3.938, 18.968], [5.451, 9.613, 24.428], [1.942, 6.058, 20.76], [0.237, 7.207, 20.351], [1.982, 8.434, 19.898], [3.702, 3.216, 23.994], [5.326, 0.608, 20.629], [6.069, 2.565, 17.319], [5.117, 10.562, 11.966], [4.489, 3.803, 16.756], [3.704, 4.685, 22.604], [7.203, 4.684, 22.612], [2.444, 0.745, 15.065], [1.96, 7.172, 24.377], [0.584, 0.746, 14.646], [0.201, 4.688, 22.616], [7.201, 3.211, 23.999], [1.63, 8.281, 13.384], [9.324, 8.891, 20.244], [8.951, 7.171, 24.384], [3.571, 7.206, 20.238], [8.337, 4.845, 17.849], [7.392, 9.049, 18.655], [8.591, 6.591, 16.785], [2.231, 4.964, 17.103], [1.955, 4.364, 24.424], [7.205, 1.959, 22.413], [10.289, 2.45, 15.313], [3.71, 7.213, 22.418], [0.194, 1.962, 22.418], [2.651, 0.808, 17.05], [5.454, 5.802, 22.9], [0.199, 9.934, 22.619], [7.204, 7.212, 22.422], [5.813, 6.578, 16.247], [3.7, 9.933, 22.612], [8.949, 4.362, 24.432], [2.771, 2.893, 17.443], [0.511, 5.891, 16.826], [3.703, 8.464, 24.005], [3.984, 6.056, 16.722], [0.201, 8.467, 24.012], [8.951, 5.803, 22.908], [3.184, 7.612, 17.769], [5.453, 1.919, 24.364], [7.202, 8.464, 24.008], [3.7, 1.958, 22.413], [0.342, 9.436, 17.897], [7.204, 9.931, 22.614], [5.453, 7.169, 24.378], [2.299, 9.463, 18.102], [0.2, 3.215, 24.002], [6.974, 9.153, 16.118], [5.452, 0.547, 22.895], [0.203, 7.214, 22.427], [8.949, 9.615, 24.436], [1.95, 0.551, 22.901], [5.449, 4.361, 24.425], [7.414, 7.816, 20.378], [4.412, 2.035, 18.723], [4.509, 5.673, 18.735], [8.9, 6.371, 20.766], [1.95, 1.923, 24.369], [8.95, 0.551, 22.902], [9.179, 10.156, 18.689], [1.954, 5.804, 22.902], [10.416, 6.227, 18.599], [8.948, 1.92, 24.375], [2.902, 10.794, 19.69], [5.4, 7.975, 20.361], [6.985, 6.224, 18.979], [0.582, 7.312, 15.377], [7.59, 1.124, 13.408], [2.204, 9.19, 15.662], [1.887, 7.912, 14.882], [5.619, 0.931, 16.365], [7.461, 3.719, 16.553], [6.378, 10.156, 17.464], [5.445, 5.378, 20.844], [4.778, 10.021, 18.405], [6.077, 1.52, 13.687], [8.421, 1.474, 14.574], [4.718, 0.69, 13.37], [10.286, 2.359, 18.736], [7.302, 7.446, 15.979], [4.327, 10.098, 14.314], [4.376, 0.644, 19.49], [7.472, 0.968, 18.075], [10.006, 4.299, 16.428], [7.513, 10.145, 12.941], [3.021, 6.899, 15.003], [1.09, 2.237, 11.502], [5.838, 5.257, 19.421], [6.703, 3.79, 11.956], [9.972, 1.219, 19.723], [3.582, 1.678, 13.351], [1.244, 2.832, 18.8]]}, "run_times": ["melt and quench of 2 cells with the learned potential PET-MAD, 64 runs (171 atoms): 2,592 to 8,457 s each on 4 vCPUs (AMD EPYC, Intel Xeon).", "r²SCAN relaxation, 127 runs (171 atoms): 116 to 1,870 s each on 16 vCPUs (AMD EPYC, Intel Xeon).", "HSE06 single point, 4 runs (171 atoms): 499 to 594 s each on 16 vCPUs (AMD EPYC)."]}